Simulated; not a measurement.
{"conductor": "Nb (bcc)", "boundary": "Σ31 (651)[-111] symmetric tilt boundary", "disorientation_deg": 17.9, "series": ["The resistance of grain boundaries in Nb (bcc): symmetric tilt about [-111]", "The resistance of the Σ31 (651)[-111] symmetric tilt boundary in cubic conductors"], "method": "Landauer transmission at zero bias between two semi-infinite perfect crystals, from plane-wave PAW DFT in our DFT code, in r²SCAN, PBEsol and LAK (the meta-GGA of Lebeda, Aschebrock and Kümmel), all on one structure. The junction's potential comes from a slab of 132 atoms, with about 15 Å or more of each crystal, k-points that span 38 Å or more, a Gaussian smearing of 0.1 eV and no search for lower electronic states. Each crystal's potential comes from a bulk run of its own. The plane waves fade out smoothly around 330 eV in r²SCAN, 300 eV in PBEsol and 570 eV in LAK. The conductance per area, G, is averaged over the electrons' energies at 300 K, with the atoms at rest, and is summed over 404 inequivalent k-points in r²SCAN, which the program refined. With G₁ and G₂ the perfect crystals' ballistic conductances, the specific resistance is 1/G − (1/G₁ + 1/G₂)/2, a formula that takes the arriving electrons' directions to be randomised. 1 fΩ m² is 10⁻¹⁵ Ω m². In r²SCAN, PBEsol and LAK we left out the program's second self-consistent run, at 300 K and on refined k-points.", "structure_found_by": "The clean boundary is flat, ordered and at 0 K. 6,237 trials on interatomic potentials, ranked by the learned potential PET-MAD, proposed its forms. r²SCAN relaxed the best in a periodic bicrystal, whose boundaries are about 14 Å apart, and this is the lowest that ended soundly, or the simplest that ties with it. It was then set between two perfect crystals at r²SCAN's lattice, which were held at the offset of that bicrystal's grains, and r²SCAN relaxed the 25 Å between them again, in a slab with about 7 Å or more of each.", "tests": "On 15 ordered grain boundaries in 11 conductors, 25 Å of each crystal in the slab changed the resistance by at most 0.5%. Relaxing a region about 10 Å thicker around each of those boundaries changed its resistance by at most 2%. As a second code, SIESTA with TBtrans repeated 200 of our smaller ordered boundaries in PBEsol, on the same structures and by the same formula. Of those, 95 had a guest, and 183 were drawn at random. It gave no result on 2 more. Our DFT code's whole resistance differed from SIESTA's by a median 1.3%, and by at most 20%.", "lab_check": "This method missed its lab check. As a share of what measured polycrystals show for each boundary crossed, which is itself uncertain by up to twofold, the median resistance of clean coincidence boundaries was about 90% in Al, 20% in Cu and 20% in Ni. Against less certain measurements it was about 50% in Au and 80% in Mo. Aluminium's coherent twin resisted 9 times as much as in its one measurement, in each of two programs. Earlier studies by this method missed too, as real boundaries in bulk metals resisted more than the calculated ones.", "doubts": ["Some of these results are doubtful; see the notes after them."], "results": {"r²SCAN": {"specific_resistance_fOhm_m2": 0.482, "conductance_per_fOhm_m2": 0.9836, "perfect_crystal's_ballistic_conductance_per_fOhm_m2": 1.87, "percent_of_channels_reflected": 47.4, "program's_estimate_of_the_k_sum's_error_in_the_conductance_percent": 0.9}, "PBEsol": {"specific_resistance_fOhm_m2": 0.466, "conductance_per_fOhm_m2": 1.005, "perfect_crystal's_ballistic_conductance_per_fOhm_m2": 1.89, "percent_of_channels_reflected": 46.8, "program's_estimate_of_the_k_sum's_error_in_the_conductance_percent": 0.9}, "LAK": {"specific_resistance_fOhm_m2": 0.5, "conductance_per_fOhm_m2": 0.96, "perfect_crystal's_ballistic_conductance_per_fOhm_m2": 1.85, "percent_of_channels_reflected": 48.0, "program's_estimate_of_the_k_sum's_error_in_the_conductance_percent": 0.9}}, "range_across_methods_as_percent_of_their_mean": 7.1, "resistivity_that_one_such_boundary_across_a_line_every_10_nm_would_add_uOhm_cm": {"r²SCAN": 4.82, "PBEsol": 4.66, "LAK": 5.0}, "copper_calculated_likewise": {"boundary": "Σ5 (210)[001] symmetric tilt boundary", "specific_resistance_fOhm_m2": {"r²SCAN": 0.142, "PBEsol": 0.14, "LAK": 0.146}, "this_boundary's_over_that": {"r²SCAN": 3.4, "PBEsol": 3.3, "LAK": 3.4}}, "the_boundary": {"about": "In r²SCAN, for the clean boundary in the periodic bicrystal. A bond joins atoms within 3.99 Å. An atom is disturbed if its neighbours lie, as a root mean square, over a tenth of the shortest bond from their places in either grain. The grains are distorted even in their middles, so the bicrystal's two boundaries interact. ", "lattice_constants_A": [3.303, 3.303, 3.303], "energy_J_m2": 0.813, "excess_volume_A3_per_A2": 0.08, "repeat's_area_A2": 43.0, "the_boundary's_plane_is": "no mirror or glide plane", "disturbed_atoms_per_nm2": 32.6, "net_bonds_missing_per_nm2": 0.0, "shortest_distances_A": {"bicrystal": {"Nb–Nb": 2.56}, "bulk": {"Nb–Nb": 2.86}}}, "its_electrons": {"method": "r²SCAN", "percent_reflected_at_0.15_eV_below_the_Fermi_level_at_it_and_0.15_eV_above": [50, 47, 46], "least_and_most_Bader_charge_e": {"between_the_crystals": {"Nb": [-0.13, 0.1]}, "in_the_lower_crystal": {"Nb": -0.01}}}, "structure": {"repeat_in_the_plane_A": [[2.8609, 0.0, 0.0], [-0.9536, 15.0176, 0.0]], "lower_crystal": {"fills_the_heights_below_A": 0.742, "vectors_A": [[2.8609, 0.0, 0.0], [-0.9536, 15.0176, 0.0], [-0.9536, 2.6644, 0.4195]], "atoms_A": [["Nb", 1.218, 12.001, 6.825]]}, "atoms_between_A": [["Nb", 1.177, 4.742, 0.944], ["Nb", 0.243, 7.402, 1.384], ["Nb", 2.175, 10.048, 1.81], ["Nb", 1.253, 12.711, 2.203], ["Nb", 1.249, 0.387, 2.598], ["Nb", 0.244, 3.085, 3.035], ["Nb", 2.121, 5.747, 3.499], ["Nb", 1.191, 8.367, 3.935], ["Nb", 0.297, 10.996, 4.337], ["Nb", -0.625, 13.662, 4.674], ["Nb", 2.204, 1.378, 5.053], ["Nb", 1.176, 4.1, 5.562], ["Nb", 0.208, 6.76, 6.076], ["Nb", 2.166, 9.333, 6.523], ["Nb", 1.289, 11.93, 6.835], ["Nb", 0.348, 14.627, 7.094], ["Nb", 0.277, 2.377, 7.512], ["Nb", 2.117, 5.109, 8.145], ["Nb", 1.176, 7.763, 8.701], ["Nb", 0.314, 10.289, 9.111], ["Nb", -0.584, 12.899, 9.283], ["Nb", 2.227, 0.619, 9.446], ["Nb", 1.209, 3.363, 10.041], ["Nb", 0.143, 5.976, 10.699], ["Nb", 2.163, 8.742, 11.425], ["Nb", 1.327, 11.396, 11.617], ["Nb", 0.389, 14.011, 11.646], ["Nb", 0.41, 1.662, 11.854], ["Nb", 1.987, 3.963, 12.911], ["Nb", 0.899, 6.654, 13.049], ["Nb", 2.302, 0.459, 13.921], ["Nb", -0.469, 12.776, 14.021], ["Nb", 0.499, 10.138, 14.05], ["Nb", 1.823, 7.823, 15.133], ["Nb", -0.113, 5.15, 15.323], ["Nb", 0.73, 2.502, 15.491], ["Nb", 0.569, 14.603, 16.205], ["Nb", 1.562, 11.897, 16.441], ["Nb", -0.212, 9.366, 17.07], ["Nb", 0.754, 6.676, 17.564], ["Nb", 1.717, 4.015, 17.772], ["Nb", 2.596, 1.419, 18.163], ["Nb", -0.304, 13.737, 18.598], ["Nb", 0.686, 11.056, 19.037], ["Nb", 1.675, 8.37, 19.612], ["Nb", -0.205, 5.666, 19.986], ["Nb", 0.712, 3.015, 20.309], ["Nb", 1.634, 0.409, 20.706], ["Nb", 1.631, 12.765, 21.104], ["Nb", -0.261, 10.088, 21.601], ["Nb", 0.72, 7.393, 22.076], ["Nb", 1.679, 4.694, 22.456], ["Nb", 2.604, 2.033, 22.853], ["Nb", -0.272, 14.415, 23.238], ["Nb", 0.676, 11.77, 23.662], ["Nb", 1.651, 9.107, 24.127], ["Nb", -0.238, 6.415, 24.551], ["Nb", 0.701, 3.73, 24.954], ["Nb", 1.642, 1.064, 25.369], ["Nb", 1.623, 13.425, 25.787]], "upper_crystal": {"fills_the_heights_above_A": 25.998, "vectors_A": [[-2.8609, 0.0, 0.0], [0.9536, -15.0176, 0.0], [0.9536, -2.6644, 0.4195]], "atoms_A": [["Nb", 0.69, 3.016, 20.335]]}}, "notes_on_the_results": {"doubts": ["The bicrystal in which it was searched was distorted even in its grains' middles, so thicker grains may have another form."]}, "run_times": ["r²SCAN relaxation between two leads, in our DFT code (94 atoms): 30 s on one H100.", "r²SCAN transmission in our DFT code (132 atoms): 108 s on one H100.", "PBEsol transmission in our DFT code (132 atoms): 123 s on one H100.", "LAK transmission in our DFT code (132 atoms): 141 s on one H100."]}